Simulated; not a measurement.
{"formula": "K2Os(NO)(NO2)2Cl3", "space_group": "P2_1/m", "property": "refractive index and optical absorption", "method": {"name": "r²SCAN by independent particles, moved to HSE06's gap, without excitons, local fields, phonons or spin–orbit coupling", "program": "dft", "known_error": "In our tests on 54 crystals with direct gaps over 1.2 eV, it missed the refractive index measured below the gap by 3% on average, while Abbe numbers were about a quarter too high, and absorption near the edge was often only half the measured."}, "notes": ["If p, d or f levels of Os form a band edge, spin–orbit coupling mixes them, which can brighten a weak or forbidden transition, though not one that parity forbids, and can shrink the spread between polarisations.", "If this gap lies between the filled and the empty d levels of Os, excitations within that shell can absorb light far below it.", "The onsets share the error of HSE06's gap. In our tests on 13 compounds of Ru, Rh or Os without moments, to which it gave under 2.3 eV, HSE06's gap was always wider than the measured one, by 0.35 eV on average.", "Coordinates of k are in the reciprocal axes of the conventional cell.", "The remaining notes are on the crystal's structure and ground state.", "A measured crystal that otherwise matches it is reported with a distortion to a lower symmetry, which the calculated one lacks.", "The gap in r²SCAN is typically 20 to 30% too narrow, by our tests."], "caution": "Some of these results are doubtful; see the notes after them.", "values": {"refractive_index_at_long_wavelengths": 1.87, "electronic_permittivity": 3.5, "refractive_index_at_589_nm": 1.94, "refractive_index_at_589_nm_by_polarisation": {"at 5° from a": 1.78, "along b": 1.81, "nearly perpendicular to the ab plane": 2.21}, "birefringence_at_long_wavelengths": 0.373, "birefringence_at_589_nm": 0.432, "abbe_number": 16, "onset_of_direct_absorption_at_1_per_μm_eV": 3.78, "onset_above_band_gap_eV": 0.11, "onset_of_direct_absorption_at_10_per_μm_eV": 4.39, "direct_absorption_at_589_nm_per_μm": 0, "efficiency_of_an_ideal_solar_cell_0.5_μm_thick_by_direct_absorption_percent": 0.3}, "structure": {"cell": {"a": 6.858, "b": 7.645, "c": 10.362, "beta": 102.24}, "sites": [["K", "2e", 0.1025, 0.25, 0.1274], ["K", "2e", 0.7187, 0.25, 0.466], ["Os", "2e", 0.3866, 0.25, 0.7652], ["N", "2e", 0.4991, 0.25, 0.9321], ["N", "4f", 0.1952, 0.057, 0.8024], ["Cl", "2e", 0.211, 0.25, 0.545], ["Cl", "4f", 0.3981, 0.5283, 0.2955], ["O", "2e", 0.5568, 0.25, 0.0451], ["O", "4f", 0.128, 0.5542, 0.719], ["O", "4f", 0.1521, 0.0511, 0.913]], "relaxed_in": "r²SCAN", "starting_structure": "a measured one from the Crystallography Open Database"}, "ground_state": {"method": "r²SCAN", "program": "dft", "energy_above_hull_meV_per_atom": 87, "magnetic_order": "none"}, "notes_on_the_results": {"notes": ["Every transition is moved up by 1.03 eV, which makes the least direct gap 3.77 eV, as in HSE06. The band gap in HSE06 is 3.68 eV, and without phonons nothing is absorbed between the two.", "The transition across r²SCAN's least direct gap, at the zone-boundary point k = (0.5, 0, −0.5), is weak: its Kane energy 2|p|²/m is 0.03 eV, as a mean over polarisations. The first transition at that point whose mean Kane energy is 1 eV or more lies 0.73 eV higher.", "Some polarisation reaches 1 per μm at 3.77 eV, and at 3.87 eV all of them do, a spread of 0.10 eV. The first polarisation lies at 8° from a and the last at 30° from c, 80° apart.", "Up to 11 eV, the mean ε₂, smoothed, has peaks of 0.46 at 3.9 eV, 6.0 at 4.6 eV, 6.0 at 6.3 eV and 2.8 at 8.9 eV.", "Spin–orbit coupling, which is left out, narrows the least direct gap by 0.08 eV, and may move the onsets by as much.", "The remaining notes are on the crystal's structure and ground state.", "The crystal's relaxation began in space group P-1 with 28 atoms in the primitive cell, and ended within 0.03 Å of the higher symmetry of space group P2_1/m."]}, "run_times": {"this_property": ["HSE06 single point with band energies (28 atoms, 18 k-points, bands at 7 k-points): 51 s on 32 vCPUs (AMD EPYC).", "r²SCAN single point with independent-particle optics, 2 runs (28 atoms, 32 k-points): 27 s (1 k-point for the optics, 60 empty bands) and 4.8 min (114 empty bands) on 16 vCPUs (AMD EPYC).", "Together these used 1.9 vCPU-hours."]}}